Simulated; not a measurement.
{"formula": "YRu2P2", "space_group": "I4/mmm", "property": "Bader charges", "method": {"name": "r²SCAN, with Bader's analysis of the density", "program": "our DFT code", "known_error": "In our tests on over 100 crystals, our DFT code's and VASP's mean charges of an element differed by 0.01 e in the median, and by about 0.3 e at most, in perchlorates, where our DFT code's match a calculation with all the electrons."}, "notes": ["A Bader charge is not an oxidation state: in a salt it's usually smaller, and in an alloy it also counts how the atoms share the space.", "Our own script averages the atoms' charges, and gives any maximum of the density on a bond between two like atoms of a non-metal or metalloid to those atoms.", "Electrons between the atoms, as in an electride, count as an atom's unless the density has a maximum there."], "structure": {"cell": {"a": 4.029, "c": 9.579}, "sites": [["Y", "2a", 0, 0, 0], ["Ru", "4d", 0, 0.5, 0.25], ["P", "4e", 0, 0, 0.3739]], "relaxed_in": "r²SCAN", "starting_structure": "a calculated one from the Materials Project"}, "values": {"mean_charges_e": {"Y": 1.75, "Ru": -0.34, "P": -0.54}, "mean_basin_volumes_Å3": {"Y": 14.3, "Ru": 16.2, "P": 15.5}}, "ground_state": {"method": "r²SCAN", "program": "our DFT code", "energy_above_hull_meV_per_atom": 0, "magnetic_order": "none"}, "run_times": {"this_property": ["Our DFT code, r²SCAN single point with Bader charges (5 atoms, 1,152 k-points): 9 s on 4 vCPUs (AMD EPYC)."]}}